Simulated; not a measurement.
{"formula": "Li3Ca2NpS6", "space_group": "C2/m", "property": "refractive index and optical absorption", "method": {"name": "r²SCAN by independent particles, moved to HSE06's gap, without excitons, local fields, phonons or spin–orbit coupling", "program": "dft", "known_error": "We have no test on magnets, and in our tests on 54 other crystals with direct gaps over 1.2 eV, it missed the refractive index measured below the gap by 3% on average."}, "notes": ["Spin–orbit coupling, which is left out, splits a partly filled f shell, and may change the gap and this spectrum markedly.", "The onsets share the error of HSE06's gap. We have no test on such magnets, and in our tests on four magnetic dioxides of actinides HSE06 missed the measured gap by 0.3 eV on average.", "The remaining notes are on the crystal's structure and ground state.", "A partly filled 5f shell has several states in r²SCAN, and a calculation can end in one that is up to 0.1 eV per atom above the lowest, with another gap and another ranking of the magnetic orders.", "The ground state's moments on neptunium are the spins alone, without the orbital moments that spin–orbit coupling brings. The real moments on neptunium, and their order, may be quite different, or they may vanish.", "r²SCAN puts the filled 5f levels of neptunium too high and the empty ones too low, so the real gap may be much wider than r²SCAN's.", "r²SCAN can choose the wrong magnetic order, or give one to a crystal that really has none."], "caution": "Some of these results are doubtful; see the notes after them.", "structure": {"cell": {"a": 6.831, "b": 11.88, "c": 6.511, "beta": 109.63}, "sites": [["Li", "2a", 0, 0, 0], ["Li", "4g", 0, 0.354, 0], ["Ca", "4h", 0, 0.1687, 0.5], ["Np", "2d", 0, 0.5, 0.5], ["S", "4i", 0.262, 0, 0.7436], ["S", "8j", 0.2368, 0.3453, 0.7516]], "relaxed_in": "r²SCAN", "starting_structure": "a calculated one from the Alexandria database"}, "values": {"refractive_index_at_long_wavelengths": 2.32, "electronic_permittivity": 5.37, "refractive_index_at_589_nm": 2.52, "refractive_index_at_589_nm_by_polarisation": {"nearly perpendicular to the bc plane": 2.49, "at 12° from c": 2.52, "at 14° from b": 2.56}, "birefringence_at_long_wavelengths": 0.038, "birefringence_at_589_nm": 0.074, "abbe_number": null, "onset_of_direct_absorption_at_1_per_μm_eV": 2.43, "onset_above_band_gap_eV": 0.37, "onset_of_direct_absorption_at_10_per_μm_eV": 2.98, "direct_absorption_at_589_nm_per_μm": 0, "efficiency_of_an_ideal_solar_cell_0.5_μm_thick_by_direct_absorption_percent": 13.9}, "ground_state": {"method": "r²SCAN", "program": "dft", "energy_above_hull_meV_per_atom": 40, "magnetic_order": "antiferromagnetic", "kind_of_order_is_decided_in_this_method": false}, "notes_on_the_results": {"notes": ["Every transition is moved up by 1.22 eV, which makes the least direct gap 2.12 eV, as in HSE06. The band gap in HSE06 is 2.06 eV, and without phonons nothing is absorbed between the two.", "The transition across r²SCAN's least direct gap is forbidden or nearly so: its Kane energy 2|p|²/m is under 0.01 eV. The first transition at that point whose mean Kane energy is 1 eV or more lies 2.80 eV higher.", "Direct absorption that is under 1 per μm, but can still matter in a thick piece, begins at the least direct gap of 2.12 eV.", "Some polarisation reaches 1 per μm at 2.16 eV, and at 2.47 eV all of them do, a spread of 0.31 eV. The first polarisation lies at 29° from c and the last at 48° from a, 71° apart. In between, the strongest absorption falls back to 1.2 per μm, at 2.27 eV.", "Up to 9 eV, the mean ε₂, smoothed by 0.1 eV, has peaks of 3.7 at 3.2 eV, 4.4 at 4.4 eV and 4.7 at 6.7 eV.", "The mean index rises by 0.1721 from 656 to 486 nm, for an Abbe number of 8.9, which doesn't count, since the crystal absorbs at or near those wavelengths.", "Sunlight (AM1.5G) offers 13.2 mA/cm² above the band gap of 2.06 eV, of which a film 500 nm thick on a mirror, with no reflection at its front, absorbs 8.6 by direct transitions. With only the radiative loss of a perfect absorber with that gap, a film's efficiency would be 13.9%. That is as uncertain as the absorption near the edge.", "The shift exceeds the gap that it corrects, so the strength of the absorption near the edge is uncertain. Where that absorption is strong, the index is uncertain too, even at long wavelengths. In a magnet one shift for all transitions is crude, and those within an ion's own shell, which colour many such crystals, are missing. With Np, spin–orbit coupling could lower the edge by anything from almost nothing to about 1.2 eV, and no value from this spectrum is corrected for that. If p, d or f levels of Np form a band edge, spin–orbit coupling mixes them, which can brighten a weak or forbidden transition, though not one that parity forbids, and can shrink the spread between polarisations. r²SCAN misplaces the f levels of Np, so the transitions from or to them are unreliable.", "The remaining notes are on the crystal's structure and ground state.", "The magnetic order is undecided, since the lowest states are too close to rank with confidence.", "The gap depends on the order: in r²SCAN and on the same k-points, another state, with a net moment of 2.0 μB per formula unit, has a gap that is 0.09 eV narrower."]}, "run_times": {"this_property": ["HSE06 single point with band energies, 2 runs (24 atoms, 18 k-points, bands at 7 k-points, spin-polarised): 27 min each on 16 vCPUs (Intel Xeon).", "PBEsol+U single point, 2 runs (24 atoms, 9 k-points, spin-polarised): 33 s to 8.8 min each on 4 vCPUs (Intel Xeon).", "PBEsol+U search for the lowest filling of the orbitals (24 atoms, 9 k-points, spin-polarised, light settings): 7.1 min on 4 vCPUs (Intel Xeon).", "r²SCAN single point with independent-particle optics, 2 runs (24 atoms, 96 k-points, spin-polarised): 2.0 min (1 k-point for the optics, 78 empty bands) and 42 min (139 empty bands, k·p interpolation between the k-points) on 16 vCPUs (Intel Xeon).", "Together these used 27 vCPU-hours."]}}